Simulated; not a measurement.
{"formula": "Cu2CoSn3S8", "space_group": "R-3m", "property": "lattice thermal conductivity", "of": {"temperature_K": 300}, "method": {"name": "harmonic phonons by finite displacements in r²SCAN", "program": "Our DFT code for the forces and phonopy 4.13 for the interpolation, with our own scripts for the force constants and sums", "known_error": "In our tests of r²SCAN, 11 of 136 crystals with a measured structure had an imaginary mode, and in 7 crystals whose lowest mode was at 20i to 73i cm⁻¹, VASP's lay within 9 cm⁻¹ of it."}, "notes": ["The electrons are smeared by 0.15 eV, which weakens any anomaly that comes from the Fermi surface.", "The k-points can move a metal's low modes far: in our tests a denser mesh raised one by half in one metal, and made a large imaginary one real in another.", "The spectrum is that of this magnetic state, and weak moments that the real metal lacks could hide an instability.", "Wavevectors q are in the reciprocal axes of the conventional cell.", "The values leave out spin–orbit coupling.", "The remaining notes are on the crystal's structure and ground state.", "Without a U, r²SCAN can turn an insulating sulfide or selenide with moments into a metal, as r²SCAN did GaV₄S₈ in our tests, though most such metals had no gap in HSE06 either.", "r²SCAN can give a metal moments that are too large, or that the real one lacks, and can choose the wrong order."], "caution": "Some of these results are doubtful; see the notes after them.", "values": {"conductivity_W_per_m_K": null}, "structure": {"cell": {"a": 7.297, "c": 17.676}, "sites": [["Cu", "6c", 0, 0, 0.3844], ["Co", "3a", 0, 0, 0], ["Sn", "9d", 0.5, 0, 0.5], ["S", "6c", 0, 0, 0.2519], ["S", "18h", 0.1548, 0.8452, 0.0791]], "relaxed_in": "r²SCAN", "starting_structure": "a calculated one from the Materials Project"}, "ground_state": {"method": "r²SCAN", "program": "our DFT code", "energy_above_hull_meV_per_atom": 2, "magnetic_order": "ferromagnetic"}, "notes_on_the_results": {"notes": ["No conductivity was calculated, since the Boltzmann equation needs every phonon to be real.", "The imaginary modes weren't calculated again with more k-points, although too few can make one where the bands are steep.", "There are imaginary modes at 2 of the 4 wavevectors that were calculated. The lowest calculated mode is 65i cm⁻¹ at q = (0, 1/2, 1). It has 77% of its kinetic energy on S and 19% on Cu. S moves furthest. So in r²SCAN the crystal would distort at 0 K, but that functional can invent such a mode in a magnetic metal. In our test it gave a stable ferromagnet (hcp Co) a mode of about 250i cm⁻¹ in two codes, where PBEsol has a real one at 266 cm⁻¹.", "The remaining notes are on the crystal's structure and ground state.", "The Co ions lie on a symmetry axis and, by a rough count from the net moment, may have their d level partly filled. Uniform strains that split it led to no clearly lower state, but no run started from a Jahn–Teller distortion that alternates from ion to ion. So r²SCAN could have missed a gap that needs such a distortion, or an order of the orbitals or charges."]}, "run_times": {"this_property": ["Our DFT code, r²SCAN single point, 48 runs (spin-polarised): from 16 s (14 atoms, 6×6×6 k-mesh) to 2.2 min (28 atoms, 108 k-points) on 16 vCPUs (AMD EPYC), summing to 74 min.", "phonopy, phonon spectrum and thermal properties from given force constants (14 atoms): 1 s on 4 vCPUs (AMD EPYC).", "phonopy, phonon density of states from given force constants (14 atoms): 1 s on 4 vCPUs (AMD EPYC).", "Together these used 20 vCPU-hours."]}}